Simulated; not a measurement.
{"formula": "Ca2Rh5ZnP2", "space_group": "P4/mbm", "property": "plasma frequency and Fermi velocity", "method": {"name": "r²SCAN", "program": "The DFT code and BoltzTraP2 26.3.1", "known_error": "In our tests on 28 metals, its plasma frequencies missed the measured ones by 13% in the median and were mostly too high, most of all in the magnets Fe and FeSn, at 1.7 and 2.6 times the measured."}, "notes": ["BoltzTraP2 interpolated the bands from 475 irreducible k-points. The sums over the Fermi surface are at 300 K, without spin–orbit coupling. The plasma frequency is Drude's, unscreened. All electrons are taken to have one mean free path λ, which isn't calculated. Correlations that make electrons heavier are left out."], "structure": {"cell": {"a": 9.695, "c": 3.315}, "sites": [["Ca", "4g", 0.1728, 0.6728, 0], ["Rh", "2c", 0, 0.5, 0.5], ["Rh", "8j", 0.0699, 0.2143, 0.5], ["Zn", "2a", 0, 0, 0], ["P", "4g", 0.3727, 0.8727, 0]], "relaxed_in": "r²SCAN", "starting_structure": "a calculated one from the Alexandria database"}, "values": {"plasma_frequency_eV": 2.95, "rms_fermi_velocity_1e5_m_per_s": 4.5, "resistivity_times_mean_free_path_1e-16_ohm_m2": 26.7, "lowest_plasma_frequency_eV": 1.84, "highest_plasma_frequency_eV": 4.39, "resistivity_times_mean_free_path_along_best_axis_1e-16_ohm_m2": 12.3, "resistivity_times_mean_free_path_along_worst_axis_1e-16_ohm_m2": 64.0}, "ground_state": {"method": "r²SCAN", "program": "dft", "energy_above_hull_meV_per_atom": 3, "magnetic_order": "none"}, "notes_on_the_results": {"notes": ["The plasma frequency is 1.84 eV in the ab plane and 4.39 along c, with a root mean square of 2.95. On their own k-mesh, these sums have 0.26 states per eV and atom at the Fermi level.", "The resistivity times λ is 64.0 × 10⁻¹⁶ Ω m² in the ab plane and 12.3 along c, with a harmonic mean of 26.7."]}, "run_times": {"this_property": ["r²SCAN single point with band energies, 7 runs (20 atoms, 144 k-points): from 11 s (bands at 36 k-points) to 48 s (bands at 190 k-points) on 16 vCPUs, summing to 3.8 min.", "BoltzTraP2, band interpolation and Boltzmann transport, 4 runs (20 atoms, 8 bands): from 3 s (36 irreducible k-points) to 4 s (475 irreducible k-points) on 4 vCPUs (AMD EPYC), summing to 14 s.", "Together these used 62 vCPU-minutes."]}}